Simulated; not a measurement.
{"formula": "Ba5SrO6", "space_group": "C2/m", "property": "point defect", "of": {"defect": "Sr on Ba's site", "site": ["Ba", "4g", 0, 0.3355, 0]}, "method": {"name": "HSE06 supercell at one k-point, with the atoms held where r²SCAN left them after a search in PBEsol, and corrected for its size", "program": "VASP 6.6.1, with our DFT code for the band gap and the permittivities, and pydefect 0.10.1 for the correction", "known_error": "This sort of defect wasn't checked systematically, but donors' levels deeper than 0.1 eV were 0.3 eV from measured ones on average, and anion vacancies' 0.5 eV."}, "notes": ["An electron that might trap itself beside it wasn't sought.", "The remaining notes are on the crystal's structure and ground state.", "The gap in r²SCAN is typically 20 to 30% too narrow, by our tests."], "caution": "Some of these results are doubtful; see the notes after them.", "values": {"stable_charges": null, "transition_levels": null}, "structure": {"cell": {"a": 6.717, "b": 11.636, "c": 6.706, "beta": 109.49}, "sites": [["Ba", "2a", 0, 0, 0], ["Ba", "4g", 0, 0.3355, 0], ["Ba", "4h", 0, 0.1672, 0.5], ["Sr", "2d", 0, 0.5, 0.5], ["O", "4i", 0.2611, 0, 0.7452], ["O", "8j", 0.2415, 0.3398, 0.7439]], "relaxed_in": "r²SCAN", "starting_structure": "a calculated one from the Alexandria database"}, "ground_state": {"method": "r²SCAN", "program": "our DFT code", "energy_above_hull_meV_per_atom": 13, "magnetic_order": "none"}, "notes_on_the_results": {"notes": ["Charges from +2 to −2 were calculated, in a supercell of 48 atoms whose images lie 10.3 Å apart. There, at one mean-value k-point, away from Γ, VASP relaxed 19 defect structures with PBEsol, and then, with r²SCAN, the best at each charge that the defect held. A relaxation stops, often at its first step in the second functional, once it is predicted to gain under 4 meV more in the first or 8 meV in the second, and that gain is counted. One that runs out of steps may have up to 50 meV left. The size correction (after Kumagai and Oba) uses a static permittivity of 47 to 50 by axis. Of three sites it is on the one that is lowest at a charge of 0, by 0.00 and 0.00 eV in PBEsol. Its other charges were started only there, and on another site its levels may differ.", "VASP then ran HSE06 on two of the defect's structures and on the perfect cell, with the atoms held. Those are the states that were stable in r²SCAN or might become so, and the hybrid hasn't tested any other charge. The valence-band top is the perfect cell's highest level, moved by r²SCAN's step from its k-point to the true top, and the gap of 3.5 eV is HSE06's by our DFT code.", "Its levels in HSE06 aren't settled, since the study in r²SCAN, with self-interaction taken out, traps a hole on it, and the hybrid binds it less than that study does, and by under 0.6 eV if at all, on a structure from that study.", "Counting from the valence-band top, the study from r²SCAN's energies, in the same gap, has (+1/0) at 0.35 eV. That study's energy at a charge of +1 isn't plain r²SCAN's, whose self-interaction tends to spread a carrier. The trapped hole's energy is taken from its orbital, as calculated in the same structure without that carrier. Not all of that study's levels are settled.", "These further numbers aren't settled. A state at a charge of +1 isn't counted, since some of the charge is in a band. If it is counted, then by HSE06's own states, at +1 and 0, (+1/0) lies 0.09 eV above the valence-band top. The energy of so spread a hole depends on the cell. At its one k-point, the perfect crystal's highest filled level lies 0.05 eV below the valence-band top, and the hole gains up to 0.13 eV by exchange with itself."]}, "run_times": {"this_property": ["Our DFT code, r²SCAN single point (12 atoms, 36 k-points): 8 s on 4 vCPUs (Intel Xeon 6975P-C).", "Our DFT code, HSE06 single point with band energies (12 atoms, 36 k-points, bands at 1 k-point): 40 s on 16 vCPUs (AMD EPYC).", "Our DFT code, r²SCAN single point with band energies (12 atoms, 100 k-points, bands at 4 k-points): 15 s on 4 vCPUs (Intel Xeon Platinum 8124M).", "Our DFT code, r²SCAN DFPT Γ-point phonons, permittivity and Born charges with their ground state (12 atoms, 4×4×4 k-mesh, further k-points of its own for the field's response): 95 s on 4 vCPUs (Intel Xeon 6975P-C).", "pydefect, finite-size charge corrections, 18 runs: 2 to 4 s each on 4 vCPUs, summing to 39 s.", "Its runs, timed or not, include those on the perfect crystal, and the semilocal search for the defect's structures."]}}